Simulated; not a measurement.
{"material": "amorphous Si₅₈Al₄₂ oxynitride with 28% N", "family": "silicate glasses and oxynitrides", "design": {"base": "Si", "second": "Al", "second_percent": 42, "third": null, "third_percent": 0, "fourth": null, "fourth_percent": 0, "nitrogen": 28}, "nominal_atomic_percent": {"Al": 16.34, "N": 17.11, "O": 43.99, "Si": 22.57}, "method": "One cell of this glass, which learned potentials quenched from the melt and DFT then relaxed. One cell's values scatter about the glass's. Springs kept the hot anions from pairing. So fast a quench leaves more disorder than a real glass has, and the composition may really crystallise or unmix. VASP then calculated the cells in r²SCAN+rVV10 at one k-point, without spin. A cell counts as relaxed if no force is over 0.15 eV/Å. A learned potential proposes how the ions follow a strain or a field, and directions in which it slides are pinned. That can leave one cell's modulus a fifth too high. The moduli are Voigt's averages, an upper bound. Neighbours are counted within 1.32 times the cation's usual distance to its three nearest anions, and their means are over the cations. The mean bond length averages each kind of bond's median. The formation energy is from the elements' crystals and molecules, whose runs had their own cutoff and k-meshes, with no correction. The electrons' responses are plain r²SCAN's. The spectrum is of independent electrons on a finer mesh, with the empty bands raised by HSE06's shift. Tauc's line is fitted where α is 30,000 to 200,000 per cm, and no gap is given where it ends well below the cells' lowest transitions. The index is at 633 nm, from ε∞ in a finite field, with that spectrum's dispersion.", "check_against_measurements": {"summary": "Against measurements on dense films and bulk glasses of oxides and oxynitrides, this method's mean error, and its root-mean-square error in a change, were: density 1% low and 5% (45 cases); Young's modulus 18% low and 21% (29 cases); index 1% high and 3% (34 cases); dielectric constant κ 3% low and 37% (76 cases); Tauc gap 13% low and 23% (31 cases, and 1 with no value). Over amorphous materials of all sorts, they were 1% high and 2% for 50 bond lengths, and 1% high and 13% for 53 coordination numbers. No formation energy or thermal conductivity was compared.", "properties": {"density": {"bar": "met", "least_change_taken_as_resolved": "12%"}, "Young's modulus": {"bar": "missed, with an error in a change of 21% (23% among films), against a bar of 11% and 64% for predicting no change", "least_change_taken_as_resolved": "26%"}, "refractive index": {"bar": "missed, with an error in a change of 4.1% among films, against a bar of 3.5% and 19% for predicting no change", "least_change_taken_as_resolved": "7%"}, "dielectric constant κ": {"bar": "missed, with an error in a change of 37% (45% among films), against a bar of 15% and 90% for predicting no change", "least_change_taken_as_resolved": "45%"}, "Tauc gap": {"bar": "missed, with an error in a change of 23%, against a bar of 9% and 39% for predicting no change", "least_change_taken_as_resolved": "26%"}, "mean bond length": {"bar": "missed, with an error in a change of 2.7% among films, against a bar of 2% and 22% for predicting no change", "least_change_taken_as_resolved": "4%"}, "mean coordination number": {"bar": "missed, with an error in a change of 13% (15% among films), against a bar of 10% and 69% for predicting no change", "least_change_taken_as_resolved": "17%"}}}, "atoms_in_the_cell": {"Al": 17, "N": 17, "O": 46, "Si": 23}, "density_g_per_cm3": 2.823, "youngs_modulus_gpa": 119.492, "mean_coordination": 4.15, "mean_bond_length_angstrom": 1.733, "formation_energy_ev_per_atom": -2.467, "bulk_modulus_gpa": 86.937, "shear_modulus_gpa": 47.01, "failures": [], "structure_from_the_learned_potential": {"cubic_cell_side_angstrom": 10.755, "positions_angstrom": {"Al": [[1.769, 4.196, 6.138], [4.554, 4.295, 5.765], [2.94, 10.605, 9.47], [4.853, 1.497, 2.748], [4.223, 7.091, 1.258], [0.35, 6.573, 4.774], [3.656, 8.918, 3.251], [7.636, 7.593, 4.445], [8.097, 4.607, 3.329], [5.847, 4.616, 8.772], [8.966, 2.368, 4.924], [4.182, 7.451, 9.065], [5.671, 2.357, 10.4], [1.494, 2.558, 8.786], [0.602, 5.865, 8.825], [10.025, 4.234, 7.001], [0.532, 3.955, 3.325]], "N": [[3.003, 6.881, 10.58], [3.428, 2.921, 6.344], [1.461, 4.437, 9.786], [8.061, 9.334, 3.861], [9.239, 10.598, 9.875], [8.379, 8.151, 8.553], [7.777, 4.406, 1.597], [2.853, 1.369, 8.519], [7.659, 6.383, 3.159], [5.874, 4.439, 6.956], [5.46, 5.752, 1.313], [0.475, 1.952, 10.129], [9.722, 5.541, 8.19], [3.209, 5.499, 5.357], [5.226, 2.677, 1.449], [5.622, 8.218, 9.961], [1.214, 5.657, 3.401]], "O": [[10.627, 10.067, 4.775], [8.518, 3.49, 6.374], [1.231, 10.167, 9.842], [3.909, 4.473, 3.17], [1.737, 0.682, 5.874], [2.282, 9.939, 2.988], [4.005, 7.457, 7.089], [2.992, 8.831, 9.105], [4.306, 10.644, 10.64], [6.417, 0.003, 5.405], [1.696, 8.628, 0.969], [8.017, 1.369, 3.924], [1.539, 3.057, 4.615], [5.364, 9.486, 7.316], [8.272, 1.861, 0.649], [9.632, 4.0, 10.518], [5.435, 1.324, 7.299], [0.24, 0.1, 1.358], [7.013, 6.158, 8.787], [7.997, 6.028, 6.323], [6.926, 3.688, 9.969], [6.872, 4.133, 4.565], [5.875, 0.152, 2.956], [4.739, 3.078, 9.026], [6.257, 7.689, 5.521], [10.361, 10.084, 7.38], [10.606, 8.684, 2.705], [3.472, 7.095, 2.947], [1.556, 7.577, 5.639], [1.974, 5.805, 7.588], [10.046, 1.541, 5.948], [3.397, 4.296, 0.657], [6.96, 10.056, 0.63], [9.611, 7.566, 4.799], [0.194, 5.074, 5.738], [0.61, 7.466, 9.47], [3.65, 1.539, 3.983], [9.562, 3.694, 3.852], [4.088, 9.003, 4.911], [7.791, 10.623, 7.606], [7.741, 7.038, 0.425], [4.307, 5.534, 9.093], [6.583, 1.061, 9.695], [0.674, 3.41, 1.703], [4.721, 8.781, 1.676], [0.753, 3.302, 7.37]], "Si": [[5.01, 8.472, 6.09], [7.155, 0.004, 3.962], [1.017, 9.602, 2.052], [4.134, 2.132, 7.782], [2.65, 6.733, 6.431], [8.447, 6.534, 7.863], [8.194, 3.486, 0.31], [9.02, 9.81, 8.329], [5.424, 9.541, 0.326], [9.698, 9.03, 3.99], [1.822, 8.197, 10.186], [0.376, 3.458, 0.145], [7.152, 6.012, 1.592], [4.664, 4.273, 1.681], [0.146, 0.208, 6.067], [7.181, 7.56, 9.757], [2.989, 5.211, 10.173], [2.588, 1.868, 5.132], [7.795, 0.503, 10.592], [6.313, 0.018, 6.988], [0.061, 0.363, 10.498], [7.26, 4.555, 6.081], [2.86, 5.705, 3.636]]}}, "structure_relaxed_by_dft": {"cubic_cell_side_angstrom": 10.694, "positions_angstrom": {"Al": [[1.806, 4.16, 6.073], [4.613, 4.231, 5.463], [2.96, 10.558, 9.401], [4.789, 1.459, 2.652], [4.174, 7.056, 1.258], [0.356, 6.545, 4.735], [3.633, 8.877, 3.25], [7.606, 7.51, 4.49], [7.995, 4.528, 3.325], [5.781, 4.586, 8.689], [8.918, 2.312, 4.917], [4.141, 7.395, 9.035], [5.623, 2.324, 10.303], [1.523, 2.538, 8.727], [0.589, 5.863, 8.809], [9.984, 4.191, 6.937], [0.494, 3.928, 3.316]], "N": [[2.953, 6.879, 10.524], [3.438, 2.894, 6.213], [1.457, 4.405, 9.762], [7.98, 9.24, 3.797], [9.2, 10.529, 9.8], [8.333, 8.099, 8.486], [7.735, 4.381, 1.58], [2.861, 1.341, 8.399], [7.595, 6.309, 3.192], [5.761, 4.429, 6.879], [5.439, 5.738, 1.317], [0.509, 1.92, 10.069], [9.672, 5.496, 8.13], [3.185, 5.476, 5.358], [5.162, 2.671, 1.39], [5.595, 8.18, 9.911], [1.212, 5.616, 3.355]], "O": [[10.502, 10.061, 4.704], [8.446, 3.455, 6.329], [1.242, 10.088, 9.801], [4.018, 4.446, 3.304], [1.748, 0.637, 5.799], [2.256, 9.906, 3.027], [3.999, 7.427, 7.081], [2.99, 8.801, 9.04], [4.291, 10.621, 10.617], [6.35, 10.676, 5.34], [1.736, 8.615, 0.996], [7.978, 1.337, 3.887], [1.513, 3.021, 4.555], [5.305, 9.513, 7.312], [8.228, 1.844, 0.641], [9.572, 3.96, 10.423], [5.492, 1.409, 7.211], [0.197, 0.088, 1.373], [6.967, 6.114, 8.728], [7.949, 5.974, 6.25], [6.879, 3.656, 9.877], [6.706, 4.064, 4.542], [5.827, 0.138, 2.887], [4.675, 3.063, 8.963], [6.265, 7.69, 5.594], [10.352, 9.984, 7.33], [10.56, 8.582, 2.701], [3.458, 7.057, 2.951], [1.549, 7.555, 5.605], [1.967, 5.839, 7.614], [10.009, 1.541, 5.971], [3.289, 4.402, 0.847], [6.949, 9.986, 0.641], [9.552, 7.529, 4.807], [0.218, 5.039, 5.686], [0.556, 7.463, 9.46], [3.608, 1.51, 3.882], [9.47, 3.654, 3.856], [4.078, 8.946, 4.9], [7.792, 10.558, 7.502], [7.728, 7.01, 0.433], [4.29, 5.495, 9.127], [6.55, 1.023, 9.61], [0.613, 3.351, 1.708], [4.685, 8.737, 1.68], [0.801, 3.303, 7.324]], "Si": [[4.985, 8.458, 6.107], [7.099, 10.672, 3.904], [1.009, 9.55, 2.074], [4.131, 2.143, 7.665], [2.635, 6.713, 6.42], [8.398, 6.48, 7.802], [8.135, 3.466, 0.287], [8.995, 9.735, 8.259], [5.405, 9.491, 0.341], [9.612, 8.968, 3.95], [1.785, 8.226, 10.128], [0.369, 3.424, 0.146], [7.129, 5.992, 1.603], [4.665, 4.265, 1.719], [0.165, 0.192, 6.025], [7.147, 7.517, 9.703], [2.952, 5.201, 10.186], [2.576, 1.837, 5.059], [7.764, 0.487, 10.524], [6.3, 0.056, 6.928], [0.06, 0.35, 10.448], [7.173, 4.506, 6.059], [2.847, 5.678, 3.649]]}}, "run_times": ["melt and quench on the learned potential PET-MAD-S 1.6 (with VASP's single points, to correct its pressure), 6 runs (98 to 103 atoms): 3,475 to 7,009 s each on 4 vCPUs (AMD EPYC, Intel Xeon).", "r²SCAN+rVV10 relaxation in VASP, 6 runs (98 to 103 atoms): 217 to 721 s each on 16 vCPUs (AMD EPYC, Intel Xeon).", "r²SCAN response to a field in VASP, 4 runs (98 to 103 atoms): 490 to 1,828 s each on 16 vCPUs (AMD EPYC, Intel Xeon).", "r²SCAN+rVV10 force constants in VASP, 4 runs (98 to 103 atoms): 412 to 626 s each on 16 vCPUs (AMD EPYC).", "r²SCAN+rVV10 elastic constants in VASP, 6 runs (98 to 103 atoms): 525 to 1,063 s each on 16 vCPUs (AMD EPYC, Intel Xeon).", "HSE06 levels in VASP, 4 runs (98 to 103 atoms): 112 to 265 s each on 16 vCPUs (AMD EPYC, Intel Xeon).", "r²SCAN optical spectrum in VASP, 4 runs (98 to 103 atoms): 319 to 670 s each on 16 vCPUs (AMD EPYC, Intel Xeon)."]}